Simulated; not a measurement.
{"formula": "YPd2Ga2", "space_group": "I4/mmm", "property": "optical response and colour of a metal", "method": {"name": "r²SCAN", "program": "dft", "known_error": "In our tests on 21 metals, its reflectance near 633 nm missed the measured one by 4 percentage points in the median, but by 19 to 28 in copper, TiN and AuAl₂, and in an earlier test by 38 in VN."}, "notes": ["The spectrum is that of independent particles, without local fields or spin–orbit coupling. The free electrons' damping isn't calculated, but taken as 0.1 eV. The transitions between bands are smeared by 0.1 eV, and their lifetimes, which would smooth peaks and dips, are left out.", "A reflectance is a flat surface's at normal incidence, and the colour is that of its mirror reflection in daylight. They and ε are means over polarisations. The film is free-standing and has that mean ε, and the sunlight is AM1.5G. The sphere is far smaller than the wavelength, and a value for a range is a mean over photon energy.", "The lowest plasmon is taken as the first energy at which ε₁ rises through zero with an ε₂ under 2, or under 5 if that zero is sharp. The strongest peak of energy loss can lie far higher. Over 8 eV ε₁ often grazes zero, so the plasmon can be many eV wide, and another zero could have counted. Its energy hasn't been tested against measurement."], "caution": "The crystal's structure or ground state is in some doubt; see the notes after the results.", "values": {"unscreened_plasma_energy_of_free_electrons_eV": 5.27, "least_unscreened_plasma_energy_over_polarisations_eV": 5.12, "polarisation_of_plasmon_and_onset": "none, as they are those of the mean ε", "lowest_plasmon_eV": 13.83, "interband_onset_eV": null, "reflectance_percent": {"450 nm": 34, "550 nm": 61, "633 nm": 69, "650 nm": 71}, "permittivity_at_633_nm": {"ε1": -9.4, "ε2": 7.9}, "interband_ε2": {"0.5 eV": 94, "0.75 eV": 55, "1 eV": 36, "1.25 eV": 21, "1.5 eV": 14, "2 eV": 7.3, "3 eV": 7.3, "5 eV": 7.6}, "plasmonic_quality_−ε1/ε2_at_633_nm": 1.2, "colour_CIELAB": {"L*": 82, "a*": -2, "b*": 24, "C*": 24}, "sunlight_absorbed_by_an_opaque_piece_percent": 32, "daylight_through_a_10_nm_film_percent": 48, "width_of_hyperbolic_range_eV": 0.0, "absorption_of_a_small_sphere_in_water_um2_per_um3": {"400 to 700 nm": 32, "700 to 1350 nm": 4.0}, "mean_interband_ε2_from_800_to_2500_nm": 40}, "structure": {"cell": {"a": 4.169, "c": 10.468}, "sites": [["Y", "2a", 0, 0, 0], ["Pd", "4d", 0, 0.5, 0.25], ["Ga", "4e", 0, 0, 0.3812]], "relaxed_in": "r²SCAN", "starting_structure": "a calculated one from the Alexandria database"}, "ground_state": {"method": "r²SCAN", "program": "dft", "energy_above_hull_meV_per_atom": 32, "magnetic_order": "none"}, "notes_on_the_results": {"notes": ["The free electrons' plasma energy is 5.27 eV (5.1 across c and 5.6 along c). The mean ε₁ first rises through zero at 2.73 eV, but with an ε₂ of 6.3 that is too damped to count as a plasmon. The lowest zero that is sharp, or has little loss, is the plasmon at 13.83 eV. By axis, the lowest plasmons are: none under 8 eV (a zero at 2.67 eV is too damped) across c and 2.78 eV along c.", "Up to 8 eV, the mean ε₂ of the transitions between bands has a local peak of 8.6 at 4.8 eV. It is already over 1 at 0.3 eV, the lowest energy that is looked at, so no onset is given. A clear window, in which it stays under 1 just above the plasmon, is looked for only where the plasmon lies under 5 eV.", "At 633 nm, by axis, ε is −7.6 + 9.1i across c and −13 + 5.3i along c. Depending on the polarisation, it reflects 63% across c and 82% along c, a contrast of 19 points.", "Between 0.5 and 5 eV, a small sphere of it in water absorbs with its most prominent peak at 2.54 eV, where its cross-section for each volume is 62 μm² per μm³ and ε is −3.5 + 2.3i for the polarisation that absorbs most. The sphere's plasmon needs ε₁ near −3.5 and a small ε₂.", "From 2.91 eV to 3.35 eV, ε₁ is negative for one polarisation and positive for another, and that is the widest of several such stretches. But to count as hyperbolic it has to be larger in size than ε₂ in both, and no such range is 0.05 eV wide. Within that stretch it comes nearest at 3.12 eV, where ε is −1.0 + 8.2i across c and 2.7 + 4.5i along c.", "The remaining notes are on the crystal's structure and ground state.", "Another structure of this formula, one built by analogy with a form of CePd₂Ga₂, in space group P4/nmm, lies 14 meV per atom below the crystal."]}, "run_times": {"this_property": ["r²SCAN single point with independent-particle optics (5 atoms, 864 k-points, 82 bands, k·p interpolation between the k-points): 69 s on 4 vCPUs (AMD EPYC)."]}}